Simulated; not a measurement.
{"formula": "V3B4", "space_group": "Immm", "property": "phonon-limited electrical resistivity", "method": {"name": "Harmonic phonons and their coupling to the electrons by linear response in r²SCAN, without spin–orbit coupling, and then the Boltzmann equation, whose result our own script scales to the converged plasma energy", "program": "dft", "known_error": "In our tests it gave 0.35 to 1.6 times the measured resistivities of 37 compounds, and typically 0.85 times."}, "notes": ["The mesh of phonons stands for a supercell 12 Å wide. The electrons' smearing of 0.4 eV, with which the phonons were calculated, can hide a weak charge-density wave. For the sums over the Fermi surface, the phonons and their coupling were interpolated onto a much denser mesh.", "The resistivity that is given without an axis is the inverse of the conductivity's mean over directions, the mean free path is a mean too, and the plasma energy a root mean square.", "In our tests on 20 superconductors, λ in r²SCAN was typically 1.5 times the value inferred from experiment.", "The remaining notes are on the crystal's structure and ground state.", "A real form can lie above another if it is made at high pressure or temperature. DFT can also misrank two forms, as r²SCAN puts rutile above anatase, and hcp Co above bcc."], "caution": "Some of these results are doubtful; see the notes after them.", "structure": {"cell": {"a": 2.968, "b": 3.025, "c": 13.153}, "sites": [["V", "2a", 0, 0, 0], ["V", "4j", 0.5, 0, 0.1875], ["B", "4i", 0, 0, 0.4344], ["B", "4j", 0.5, 0, 0.3633]], "relaxed_in": "r²SCAN", "starting_structure": "a calculated one from the Materials Project"}, "values": {"resistivity_300K_microohm_cm": 10, "resistivity_by_axis_300K_microohm_cm": {"a": 8.7, "b": 11, "c": 11}, "resistivity_rise_300K_percent_per_K": 0.49, "resistivity_77K_microohm_cm": 0.37, "resistivity_of_8nm_wire_along_best_of_three_axes_300K_microohm_cm": 18, "current_weighted_mean_free_path_300K_nm": 9.9, "drude_lifetime_300K_fs": 20, "electronic_thermal_conductivity_by_wiedemann_franz_300K_W_per_m_K": 72, "plasma_energy_eV": 5.0, "plasma_energy_by_axis_eV": {"a": 5.3, "b": 4.8, "c": 4.9}, "root_mean_square_fermi_speed_1e6_m_per_s": 0.46, "states_of_both_spins_at_fermi_level_per_eV_per_atom": 0.38, "electron_phonon_coupling_lambda": 0.28, "transport_electron_phonon_coupling": 0.29, "phonon_energy_below_which_half_of_the_transport_coupling_lies_meV": 39, "phonon_energy_below_which_half_of_the_resistivity_at_77K_lies_meV": 35}, "ground_state": {"method": "r²SCAN", "program": "dft", "energy_above_hull_meV_per_atom": 6, "magnetic_order": "none"}, "notes_on_the_results": {"notes": ["In μΩ cm, the resistivity is 1207 times the transport coupling, λ_tr, over the square of the plasma energy in eV, times 0.76 for how fully 300 K excites the phonons, and times 0.96 for the rest: the current favours the states that scatter least, and the bands change within kT of the Fermi level. The rise with temperature and the value at 77 K are by Ziman's formula, which at 77 K lay 10 to 80% above the full Boltzmann equation in our tests.", "The wire is a square one along a, the best of three directions at right angles, whose walls scatter every electron diffusely. Wires in other directions may differ: in our two tests on cubic metals, they gave up to 7% more in NiAl, and about twice as much in ReO₃.", "The mean free path isn't scaled to the converged plasma energy, and its convergence with the mesh for the Fermi surface wasn't checked. With an eighth of the points on the mesh for the Fermi surface, the resistivity comes out within 1%, and the wire's differs by under 1%. The full mesh's density of states is within 3% of the converged one. The phonons' own mesh wasn't refined. The phonons were calculated directly at none of the wavevectors that would double the primitive cell, so an instability there could be missed.", "The remaining notes are on the crystal's structure and ground state.", "The crystal lies 6 meV per atom above another structure of this formula, one from our own calculations in space group P-4m2."]}, "run_times": {"this_property": ["r²SCAN single point, 2 runs (7 atoms): 7 s (144 k-points) and 14 s (1,600 k-points) on 4 vCPUs (AMD EPYC).", "r²SCAN relaxation (7 atoms, 675 k-points, 4 steps): 6 s on 16 vCPUs (AMD EPYC).", "r²SCAN DFPT electron–phonon coupling with its ground state, Boltzmann resistivity and Eliashberg equations (7 atoms, 675 k-points, 25-point q-mesh, 12,800-point fine k- and q-mesh): 2.1 h on 60 vCPUs (Intel Xeon).", "Together these used 124 vCPU-hours."]}}